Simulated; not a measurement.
{"material": "HfNI on ZrS₃", "family": "stacked monolayers of unlike semiconductors", "design": {"first": "ZrS3", "second": "HfNI"}, "what": "The band offsets of one monolayer on another. The barrier for an electron is the second sheet's conduction edge less the first's, and for a hole the first's valence edge less the second's. Where a sheet's two faces are of different elements, the one named last faces the other sheet. A polar sheet's free structure may be given either way up. No sheet's stability was tested. Structures are Cartesian, in Å.", "method": "Each free sheet is relaxed in r²SCAN+rVV10 within its structure type, after a rough relaxation in PBEsol. Its band edges against the vacuum are HSE06's, with r²SCAN's shift by spin–orbit coupling. A slightly strained common cell, relaxed in r²SCAN+rVV10, adds the dipole that joining makes. It stands for a twisted or incommensurate stack, on which the spacing and binding depend. The sheets' mixing of states and screening of each other are left out, as are excitons, and an alloy is one ordered cell. All is in VASP, without spin polarisation.", "check_against_measurements": {"summary": "No barrier for electrons was scored against a measurement in this family. Five between dichalcogenides of Mo, W or Pt were missed by 0.07 eV on average (Baranowski 2017, Li 2021, Catanzaro 2023, Zhao 2024, Zhang 2025). The one that was found for another sheet, from MoS₂ into BN, is converted from two measurements for holes that disagree (Xing 2020, Huberich 2026), and the calculation is 1.3 eV under their mean. The barrier for holes failed its check, mostly through doubtful measurements that it missed by up to 2.8 eV, as from WSe₂ into SnS₂ (Zribi 2019). It was 0.4 to 0.5 eV too small into BN from three dichalcogenides (Ulstrup 2019, Sushko 2020, Magorrian 2022), and 0.4 too large from MoSe₂ into PbI₂ (Xiao 2020). From WS₂ into GaS it is 0.97 eV, against 0.58 for stoichiometric GaS and 0.92 for a sulphur-poor film (Lu 2021). The least change below is a guess from those misses. No binding energy was checked.", "properties": {"barrier for electrons": {"bar": "unchecked", "least_change_taken_as_resolved": "0.6 eV"}}, "failed": {"barrier for holes": "an error in a change of 1.12 eV, against a bar of 0.35 and 1.07 for predicting no change, mostly through three doubtful measurements among nine"}}, "first": {"name": "ZrS3", "formula": "ZrS3", "structure_type": "chains of trigonal prisms, like ZrSe₃", "edges_against_the_facing_vacuum_eV": {"r2SCAN": {"valence": -6.283, "conduction": -4.78}, "HSE06": {"valence": -6.617, "conduction": -4.6}, "HSE06_with_spin_orbit_shift": {"valence": -6.613, "conduction": -4.6}}, "edges_in_this_cell's_zone": ["0.24 Å⁻¹ from Γ", "Γ"], "gap_eV": 2.013, "least_direct_gap_eV": 2.033, "vacuum_rise_from_far_to_facing_side_eV": -0.0, "before_relaxing": {"symbols": ["Zr", "Zr", "S", "S", "S", "S", "S", "S"], "cell": [[3.676942, 0.0, 0.0], [0.0, 5.219255, 0.0], [0.0, 0.0, 19.914611]], "positions": [[2.757707, 0.743109, 11.330891], [0.919236, 3.323566, 8.58372], [0.919236, 4.903999, 12.865038], [0.919236, 0.728393, 9.471279], [2.757707, 3.338282, 10.443332], [0.919236, 1.761316, 12.914611], [2.757707, 2.305359, 7.0], [2.757707, 4.381931, 7.049573]]}, "relaxed": {"symbols": ["Zr", "Zr", "S", "S", "S", "S", "S", "S"], "cell": [[3.635424, 0.0, 0.0], [0.0, 5.155382, 0.0], [0.0, 0.0, 19.916545]], "positions": [[2.726569, 0.718008, 11.340712], [0.908857, 3.298899, 8.575833], [0.908857, 4.837023, 12.907882], [0.908857, 0.720564, 9.472277], [2.726569, 3.296344, 10.444268], [0.908857, 1.74495, 12.916545], [2.726569, 2.271957, 7.0], [2.726569, 4.335267, 7.008663]]}}, "second": {"name": "HfNI", "formula": "HfNI", "structure_type": "like β-ZrNCl", "edges_against_the_facing_vacuum_eV": {"r2SCAN": {"valence": -5.295, "conduction": -4.023}, "HSE06": {"valence": -5.589, "conduction": -3.805}, "HSE06_with_spin_orbit_shift": {"valence": -5.179, "conduction": -3.813}}, "edges_in_this_cell's_zone": ["Γ", "K"], "gap_eV": 1.367, "least_direct_gap_eV": 2.448, "vacuum_rise_from_far_to_facing_side_eV": 0.0, "before_relaxing": {"symbols": ["I", "Hf", "N", "N", "Hf", "I"], "cell": [[3.62, 0.0, 0.0], [-1.81, 3.135012, 0.0], [0.0, 0.0, 21.151908]], "positions": [[1.81, 1.045004, 7.0], [0.0, 0.0, 9.275954], [-0.0, 2.090008, 9.725954], [0.0, 0.0, 11.425954], [-0.0, 2.090008, 11.875954], [1.81, 1.045004, 14.151908]]}, "relaxed": {"symbols": ["I", "Hf", "N", "N", "Hf", "I"], "cell": [[3.686929, 0.0, 0.0], [-1.843465, 3.192975, 0.0], [0.0, 0.0, 20.91939]], "positions": [[1.843465, 1.064325, 7.0], [0.0, -0.0, 9.194117], [0.0, 2.12865, 9.592948], [0.0, -0.0, 11.326442], [0.0, 2.12865, 11.725273], [1.843465, 1.064325, 13.91939]]}}, "alignment": "type II, with electrons in ZrS₃ and holes in HfNI, 0.60 eV apart", "barriers_from_first_into_second_eV": {"electron": 0.763, "hole": -1.41}, "stack": {"principal_strains": [[0.0173, 0.0061], [-0.006, -0.0164]], "spacing_A": 3.592, "rigid_binding_meV_per_A2": 16.05, "rise_of_second_sheet_by_the_dipole_eV": -0.024, "before_relaxing": {"symbols": ["Zr", "Zr", "S", "S", "S", "S", "S", "S", "Zr", "Zr", "S", "S", "S", "S", "S", "S", "Zr", "Zr", "S", "S", "S", "S", "S", "S", "Zr", "Zr", "S", "S", "S", "S", "S", "S", "Zr", "Zr", "S", "S", "S", "S", "S", "S", "Zr", "Zr", "S", "S", "S", "S", "S", "S", "I", "Hf", "N", "N", "Hf", "I", "I", "Hf", "N", "N", "Hf", "I", "I", "Hf", "N", "N", "Hf", "I", "I", "Hf", "N", "N", "Hf", "I", "I", "Hf", "N", "N", "Hf", "I", "I", "Hf", "N", "N", "Hf", "I", "I", "Hf", "N", "N", "Hf", "I", "I", "Hf", "N", "N", "Hf", "I", "I", "Hf", "N", "N", "Hf", "I", "I", "Hf", "N", "N", "Hf", "I"], "cell": [[6.347228, 0.0, 0.0], [-0.022902, 18.132953, 0.0], [0.0, 0.0, 30.372935]], "positions": [[3.218321, 12.423267, 11.340712], [0.047336, 12.421392, 8.575833], [1.310951, 11.519721, 12.907882], [4.276384, 13.932848, 9.472277], [5.336502, 10.91181, 10.444268], [5.117948, 13.332339, 12.916545], [4.494937, 11.51232, 7.0], [6.190009, 10.302778, 7.008663], [1.106395, 9.401109, 11.340712], [4.282638, 9.399233, 8.575833], [5.546254, 8.497562, 12.907882], [2.164458, 10.91069, 9.472277], [3.224576, 7.889651, 10.444268], [3.006022, 10.31018, 12.916545], [2.383011, 8.490161, 7.0], [4.078083, 7.28062, 7.008663], [5.341698, 6.37895, 11.340712], [2.170712, 6.377074, 8.575833], [3.434328, 5.475404, 12.907882], [0.052532, 7.888531, 9.472277], [1.112651, 4.867492, 10.444268], [0.894096, 7.288021, 12.916545], [0.271086, 5.468003, 7.0], [1.966157, 4.258461, 7.008663], [3.229772, 3.356791, 11.340712], [0.058787, 3.354915, 8.575833], [1.322402, 2.453245, 12.907882], [4.287835, 4.866372, 9.472277], [5.347953, 1.845334, 10.444268], [5.129399, 4.265862, 12.916545], [4.506388, 2.445844, 7.0], [6.20146, 1.236302, 7.008663], [1.117846, 0.334632, 11.340712], [4.294089, 0.332756, 8.575833], [5.534803, 17.564039, 12.907882], [2.175909, 1.844213, 9.472277], [3.213125, 16.956128, 10.444268], [3.017473, 1.243704, 12.916545], [2.37156, 17.556638, 7.0], [4.066632, 16.347096, 7.008663], [5.330247, 15.445426, 11.340712], [2.159261, 15.44355, 8.575833], [3.422877, 14.54188, 12.907882], [0.041081, 16.955007, 9.472277], [1.101199, 13.933969, 10.444268], [0.882645, 16.354498, 12.916545], [0.259634, 14.534479, 7.0], [1.954706, 13.324937, 7.008663], [2.40742, 14.676362, 23.372935], [3.463002, 16.489657, 21.178818], [4.523164, 14.676362, 20.779987], [3.463002, 16.489657, 19.046493], [4.523164, 14.676362, 18.647662], [2.40742, 14.676362, 16.453545], [5.583325, 12.863067, 23.372935], [0.291678, 14.676362, 21.178818], [1.35184, 12.863067, 20.779987], [0.291678, 14.676362, 19.046493], [1.35184, 12.863067, 18.647662], [5.583325, 12.863067, 16.453545], [2.412001, 11.049771, 23.372935], [3.467583, 12.863067, 21.178818], [4.527744, 11.049771, 20.779987], [3.467583, 12.863067, 19.046493], [4.527744, 11.049771, 18.647662], [2.412001, 11.049771, 16.453545], [5.587905, 9.236476, 23.372935], [0.296259, 11.049772, 21.178818], [1.35642, 9.236476, 20.779987], [0.296259, 11.049772, 19.046493], [1.35642, 9.236476, 18.647662], [5.587905, 9.236476, 16.453545], [2.416581, 7.423181, 23.372935], [3.472163, 9.236476, 21.178818], [4.532324, 7.423181, 20.779987], [3.472163, 9.236476, 19.046493], [4.532324, 7.423181, 18.647662], [2.416581, 7.423181, 16.453545], [5.592486, 5.609885, 23.372935], [0.300839, 7.423181, 21.178818], [1.361, 5.609886, 20.779987], [0.300839, 7.423181, 19.046493], [1.361, 5.609886, 18.647662], [5.592486, 5.609885, 16.453545], [2.421162, 3.79659, 23.372935], [3.476744, 5.609886, 21.178818], [4.536905, 3.79659, 20.779987], [3.476744, 5.609886, 19.046493], [4.536905, 3.79659, 18.647662], [2.421162, 3.79659, 16.453545], [5.597066, 1.983295, 23.372935], [0.30542, 3.796591, 21.178818], [1.365581, 1.983295, 20.779987], [0.30542, 3.796591, 19.046493], [1.365581, 1.983295, 18.647662], [5.597066, 1.983295, 16.453545], [2.425742, 0.17, 23.372935], [3.481324, 1.983295, 21.178818], [4.541485, 0.17, 20.779987], [3.481324, 1.983295, 19.046493], [4.541485, 0.17, 18.647662], [2.425742, 0.17, 16.453545], [5.578744, 16.489657, 23.372935], [0.31, 0.17, 21.178818], [1.347259, 16.489657, 20.779987], [0.31, 0.17, 19.046493], [1.347259, 16.489657, 18.647662], [5.578744, 16.489657, 16.453545]]}, "relaxed": {"symbols": ["Zr", "Zr", "S", "S", "S", "S", "S", "S", "Zr", "Zr", "S", "S", "S", "S", "S", "S", "Zr", "Zr", "S", "S", "S", "S", "S", "S", "Zr", "Zr", "S", "S", "S", "S", "S", "S", "Zr", "Zr", "S", "S", "S", "S", "S", "S", "Zr", "Zr", "S", "S", "S", "S", "S", "S", "I", "Hf", "N", "N", "Hf", "I", "I", "Hf", "N", "N", "Hf", "I", "I", "Hf", "N", "N", "Hf", "I", "I", "Hf", "N", "N", "Hf", "I", "I", "Hf", "N", "N", "Hf", "I", "I", "Hf", "N", "N", "Hf", "I", "I", "Hf", "N", "N", "Hf", "I", "I", "Hf", "N", "N", "Hf", "I", "I", "Hf", "N", "N", "Hf", "I", "I", "Hf", "N", "N", "Hf", "I"], "cell": [[6.347228, 0.0, 0.0], [-0.022902, 18.132953, 0.0], [0.0, 0.0, 30.435219]], "positions": [[3.216706, 12.423677, 11.311106], [0.047716, 12.42148, 8.561734], [1.316588, 11.507719, 12.876913], [4.275285, 13.933309, 9.457565], [5.336613, 10.912299, 10.415368], [5.115248, 13.342012, 12.858085], [4.49766, 11.503459, 7.000048], [6.183355, 10.314567, 7.001308], [1.105811, 9.399723, 11.312837], [4.282777, 9.399146, 8.561954], [5.545013, 8.481063, 12.856158], [2.163278, 10.910828, 9.458057], [3.223961, 7.889933, 10.415433], [3.003035, 10.31839, 12.871085], [2.385773, 8.481297, 7.0], [4.071498, 7.292467, 7.001262], [5.341722, 6.375845, 11.312969], [2.170882, 6.377008, 8.5619], [3.442335, 5.46625, 12.881521], [0.052495, 7.888325, 9.458232], [1.112748, 4.867949, 10.415975], [0.886813, 7.296831, 12.880794], [0.273804, 5.459137, 7.000043], [1.959499, 4.270235, 7.00124], [3.227739, 3.358205, 11.31485], [0.059144, 3.354992, 8.562132], [1.326811, 2.438803, 12.879233], [4.286554, 4.866384, 9.458753], [5.348225, 1.846006, 10.415524], [5.123737, 4.271247, 12.876731], [4.509088, 2.436955, 7.000065], [6.194813, 1.248138, 7.001257], [1.119569, 0.335092, 11.314881], [4.294576, 0.332966, 8.562138], [5.540937, 17.558469, 12.868132], [2.17477, 1.844472, 9.458961], [3.213092, 16.956905, 10.415704], [3.019181, 1.259717, 12.871685], [2.374338, 17.547862, 7.000026], [4.060033, 16.358961, 7.001314], [5.331705, 15.447554, 11.311429], [2.159754, 15.443693, 8.561709], [3.432232, 14.534677, 12.866638], [0.041238, 16.955119, 9.458425], [1.101471, 13.934674, 10.415477], [0.877444, 16.366169, 12.886483], [0.262309, 14.525609, 7.000037], [1.948061, 13.336779, 7.001233], [2.40799, 14.676269, 23.43516], [3.46364, 16.489453, 21.230323], [4.52971, 14.677035, 20.821227], [3.457164, 16.489671, 19.080523], [4.522685, 14.675259, 18.672111], [2.401654, 14.675089, 16.469838], [5.583839, 12.863016, 23.435219], [0.292152, 14.67627, 21.230953], [1.358887, 12.86381, 20.821972], [0.284858, 14.675617, 19.083012], [1.351425, 12.86314, 18.673006], [5.58555, 12.859533, 16.475312], [2.412762, 11.049376, 23.434997], [3.467954, 12.862694, 21.230682], [4.534911, 11.050197, 20.821837], [3.461462, 12.861861, 19.081933], [4.528704, 11.049882, 18.673335], [2.41327, 11.053491, 16.478177], [5.588454, 9.235835, 23.4351], [0.297258, 11.049537, 21.230996], [1.363522, 9.236359, 20.821144], [0.290935, 11.048114, 19.083323], [1.356424, 9.236316, 18.671684], [5.589395, 9.242, 16.470348], [2.416993, 7.422629, 23.434973], [3.472727, 9.236418, 21.230406], [4.539215, 7.423297, 20.820369], [3.466244, 9.235011, 19.081081], [4.531844, 7.423491, 18.669973], [2.421316, 7.426295, 16.460615], [5.593014, 5.609407, 23.434776], [0.301424, 7.42281, 21.230426], [1.368206, 5.609925, 20.819832], [0.295011, 7.421022, 19.080279], [1.361485, 5.610556, 18.669202], [5.593822, 5.615057, 16.457669], [2.421752, 3.79643, 23.434781], [3.477703, 5.609551, 21.230154], [4.54445, 3.796666, 20.819371], [3.470745, 5.607316, 19.079341], [4.536554, 3.795671, 18.667832], [2.42241, 3.796394, 16.454204], [5.597929, 1.98315, 23.43474], [0.306063, 3.79609, 21.229499], [1.372393, 1.984011, 20.819278], [0.299344, 3.795487, 19.077038], [1.364843, 1.982515, 18.667681], [5.595179, 1.981552, 16.451984], [2.426371, 0.169873, 23.434934], [3.481902, 1.983049, 21.230181], [4.54853, 0.171218, 20.820284], [3.47465, 1.982329, 19.079019], [4.541063, 0.170123, 18.66936], [2.421535, 0.164207, 16.460335], [5.579245, 16.489671, 23.434941], [0.310451, 0.169941, 21.229908], [1.354434, 16.490801, 20.820902], [0.302919, 0.169311, 19.078868], [1.347131, 16.48839, 18.670963], [5.575559, 16.483064, 16.466809]]}}, "run_times": ["r²SCAN+rVV10 relaxation of a free sheet in VASP, on 9×6 k-points (8 atoms): 1,529 s on 16 vCPUs (AMD EPYC).", "r²SCAN and HSE06 bands of a free sheet in VASP, on 14×10 k-points (8 atoms): 818 s on 60 vCPUs (Intel Xeon).", "r²SCAN bands of a free sheet with spin–orbit coupling in VASP, on 14×10 k-points (8 atoms): 204 s on 60 vCPUs (Intel Xeon).", "r²SCAN+rVV10 relaxation of a free sheet in VASP, on 9×9 k-points (6 atoms): 476 s on 16 vCPUs (Intel Xeon).", "r²SCAN and HSE06 bands of a free sheet in VASP, on 12×12 k-points (6 atoms): 1,284 s on 16 vCPUs (AMD EPYC).", "r²SCAN bands of a free sheet with spin–orbit coupling in VASP, on 24×24 k-points (6 atoms): 400 s on 16 vCPUs (AMD EPYC).", "r²SCAN+rVV10 search for the stack's spacing in VASP, on 4×2 k-points (108 atoms): 3,159 s on 60 vCPUs (AMD EPYC).", "r²SCAN+rVV10 relaxation of the stack in VASP, on 4×2 k-points (108 atoms): 3,769 s on 60 vCPUs (Intel Xeon).", "r²SCAN+rVV10 energy and dipole of the stack in VASP, on 4×2 k-points (108 atoms): 3,120 s on 60 vCPUs (AMD EPYC).", "r²SCAN+rVV10 energy and dipole of the stack's lower sheet in VASP, on 4×2 k-points (48 atoms): 630 s on 60 vCPUs (Intel Xeon).", "r²SCAN+rVV10 energy and dipole of the stack's upper sheet in VASP, on 4×2 k-points (60 atoms): 967 s on 60 vCPUs (Intel Xeon)."]}